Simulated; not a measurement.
{"formula": "AgSeS5", "space_group": "P-1", "property": "orbital make-up of the electronic states", "method": {"name": "r²SCAN+rVV10, with Löwdin's projections of the states", "program": "our DFT code", "known_error": "In our tests on 61 crystals, our DFT code and VASP agreed within 0.05 eV on a centre and 1 point on a share nine times in ten, but another choice of orbitals often changes a share by 10 to 60% of itself, and typically moves a centre by 0.1 eV, or by 0.3 for an early metal's d and 0.7 for a metal's p."}, "notes": ["Our DFT code projects the states on free atoms' orbitals, made orthogonal by Löwdin's method, and our own script averages over energy, so counts and shares are approximate.", "A shell's centre is the mean energy of the middle 80% of its filled states, over all its element's atoms, and its marks are the means around their 10% and 90% points. Its count includes its share of the bonds, so a formally empty shell has one too.", "Energies are from the valence-band top, and states are counted down to −12 eV, or −17 for Se 4p and S 3p. A shell may have gaps between its marks, so its centre is a mean and needn't be a level. Weight in a distant band can pull a mark far out, and the centre too.", "The shares of the highest filled and the lowest empty state are means over any states that are degenerate with them. Those within 0.3 eV can differ, since a flatter band nearby can outweigh that state.", "The rest of the states lies in shells that aren't named, such as most elements' outer s, or in no orbital, as between the atoms. Most metals' empty p shells aren't projected on, so their neighbours' counts and shares take in part of that weight.", "These states are calculated without spin–orbit coupling, which would split Se 4p.", "The remaining notes are on the crystal's structure and ground state.", "r²SCAN+rVV10 puts Cu's and Ag's filled d levels too high, so such a compound's gap is typically 0.6 to 1.1 eV too narrow, and can close."], "caution": "The crystal's structure or ground state is in some doubt; see the notes after the results.", "values": {"filled_shells": {"Ag 4d": {"electrons_per_atom": 9.7, "centre_eV": -3.78, "lower_mark_eV": -5.4, "upper_mark_eV": -2.4}, "Se 4p": {"electrons_per_atom": 4.3, "centre_eV": -2.92, "lower_mark_eV": -6.4, "upper_mark_eV": -0.4}, "S 3p": {"electrons_per_atom": 4.1, "centre_eV": -3.57, "lower_mark_eV": -8.4, "upper_mark_eV": -0.7}}, "shares_within_0.3_eV_of_the_valence_band_top_percent": {"S 3p": 56, "Se 4p": 25, "Ag 4d": 12, "the rest": 6}, "shares_within_0.3_eV_of_the_conduction_band_bottom_percent": {"S 3p": 51, "Se 4p": 28, "Ag 4d": 15, "the rest": 6}, "shares_of_the_highest_filled_state_percent": {"S 3p": 60, "Se 4p": 23, "Ag 4d": 11, "the rest": 5}, "shares_of_the_lowest_empty_state_percent": {"S 3p": 53, "Se 4p": 25, "Ag 4d": 16, "the rest": 6}}, "structure": {"cell": {"a": 5.549, "b": 7.191, "c": 10.143, "alpha": 113.85, "beta": 99.77, "gamma": 94.29}, "sites": [["Ag", "1a", 0, 0, 0], ["Ag", "1e", 0.5, 0.5, 0], ["Se", "2i", 0.0684, 0.2748, 0.9052], ["S", "2i", 0.0965, 0.0769, 0.673], ["S", "2i", 0.2879, 0.4654, 0.6116], ["S", "2i", 0.3899, 0.0714, 0.1763], ["S", "2i", 0.4048, 0.2236, 0.6512], ["S", "2i", 0.3462, 0.714, 0.818]], "relaxed_in": "r²SCAN+rVV10", "starting_structure": "a calculated one from the Alexandria database"}, "ground_state": {"method": "r²SCAN+rVV10", "program": "our DFT code", "energy_above_hull_meV_per_atom": 120, "magnetic_order": "none"}, "notes_on_the_results": {"notes": ["The remaining notes are on the crystal's structure and ground state.", "The crystal's relaxation moved far from the starting structure."]}, "run_times": {"this_property": ["Our DFT code, r²SCAN+rVV10 single point with density of states (14 atoms, 120 k-points, 528-point k-mesh for the density of states): 47 s on 16 vCPUs (AMD EPYC)."]}}